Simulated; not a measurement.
{"formula": "KBaRhH6", "space_group": "F-43m", "property": "spin–orbit splittings at the band edges", "method": {"name": "r²SCAN with spin–orbit coupling", "program": "dft", "known_error": "In our tests on 11 semiconductors with no atom heavier than tellurium, r²SCAN's split-off energies were typically 5% under the measured ones (in Carrier and Wei, arXiv:cond-mat/0403409), while its gaps are usually too narrow, and its spin splittings have had only one test against measurement (Sakano et al., arXiv:1205.3005)."}, "notes": ["The bands, and so the gap, were made self-consistent with spin–orbit coupling, with no atom moved.", "The remaining notes are on the crystal's structure and ground state.", "The gap in r²SCAN is typically 20 to 30% too narrow, by our tests."], "structure": {"cell": {"a": 8.007}, "sites": [["K", "4a", 0, 0, 0], ["Ba", "4b", 0.5, 0.5, 0.5], ["Rh", "4c", 0.25, 0.25, 0.25], ["H", "24g", 0.0421, 0.25, 0.25]], "relaxed_in": "r²SCAN", "starting_structure": "a calculated one, made by putting other elements into a structure from the Materials Project or the Crystallography Open Database and relaxing it with the learned potential PET-OMat"}, "values": {"r²SCAN_gap_without_the_coupling_eV": 3.23, "r²SCAN_gap_with_the_coupling_eV": 3.12, "valence_top_at": "Γ", "conduction_bottom_at": "X", "valence_split_off_energy_eV": 0.19, "valence_spin_splitting_meV": 0, "valence_spin_splitting_coefficient_α_eV_Å": "under 0.05", "conduction_spin_splitting_meV": 0, "conduction_spin_splitting_coefficient_α_eV_Å": "under 0.05"}, "ground_state": {"method": "r²SCAN", "program": "dft", "energy_above_hull_meV_per_atom": 0, "magnetic_order": "none"}, "notes_on_the_results": {"notes": ["Without the coupling, the valence edge at Γ is a threefold level. With it, the edge there is twofold, counting spins, and a fourfold level lies 186 meV lower, which is the split-off energy. The coupling has the reverse of its sign in p orbitals, so papers often give this energy a minus sign.", "Without the coupling, the conduction edge isn't a threefold level that lies clear of the other bands, so it gets no split-off energy.", "Spins at the valence edge: the band's two branches lie within 1 meV of each other. Near Γ they have no splitting that is linear in k, or one with a coefficient under 0.05 eV Å.", "Spins at the conduction edge: the band's two branches lie within 1 meV of each other. Near X they have no splitting that is linear in k, or one with a coefficient under 0.05 eV Å. The fit gives about 0.032, which is too small to be resolved here."]}, "run_times": {"this_property": ["r²SCAN+SOC single point with band energies (9 atoms, 4×4×4 k-mesh, with a search for the band edges over many further k-points): 8 s on 16 vCPUs (Intel Xeon)."]}}